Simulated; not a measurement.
{"formula": "Ba2CuO3", "space_group": "Immm", "property": "surface energy and band edges", "of": {"face": "(1 0 1)", "termination": "Ba, with O at 0.76 Å beneath it as cut"}, "method": {"name": "r²SCAN on a slab, with HSE06 for the band edges that are marked so", "program": "dft", "known_error": "Magnets with a gap are untested, and on ten faces of other crystals ionisation energies were on average 0.8 eV too low in r²SCAN and 0.4 eV off in HSE06, and up to 1.7 and 1.1 too low."}, "notes": ["The slab was started in the crystal's magnetic order, and no other was tried at the face.", "The band edges are the crystal's own, and leave out the face's states in the gap.", "The moments are sizes, for each element's outermost atoms, however deep those lie. Each is within a sphere whose radius is about 0.4 of its atom's shortest bond, so a change in that bond at the face changes the value by that alone.", "The cut breaks 21.4 Ba–O (2.69 to 2.80 Å) bonds per nm², for the two new faces together.", "The slab's atoms weren't shaken in DFT, so any distortion that orders the orbitals at the face may have been missed. In our tests with a U on six faces whose ions have a choice of orbitals, shaking lowered two surface energies, by 12 and 23%.", "The slab is bare and stoichiometric. A learned potential (PET-OMat) chose its cut and starting positions, from which r²SCAN relaxed it, with its middle held. A reconstruction may have been missed.", "The remaining notes are on the crystal's structure and ground state.", "r²SCAN can choose the wrong magnetic order, or give one to a crystal that really has none."], "caution": "Some of these results are doubtful; see the notes after them.", "values": {"surface_energy_J_per_m2": 0.98, "ionisation_energy_eV": 1.56, "electron_affinity_eV": 0.62, "ionisation_energy_hse06_eV": 2.44, "electron_affinity_hse06_eV": -0.08, "gap_at_face_eV": 0.83, "empty_surface_states_below_conduction_bottom_eV": 0.1, "tensile_surface_stress_averaged_over_directions_N_per_m": 1.2, "outer_atoms_move_out_from_slab_middle_A": {"Ba": -0.17}, "moment_within_spheres_of_topmost_atoms_μB": {"Cu": 0.47}, "their_moment_within_spheres_in_the_crystal_μB": {"Cu": 0.41}}, "structure": {"cell": {"a": 3.802, "b": 4.105, "c": 13.09}, "sites": [["Ba", "4i", 0, 0, 0.3544], ["Cu", "2a", 0, 0, 0], ["O", "2d", 0.5, 0, 0.5], ["O", "4i", 0, 0, 0.1469]], "relaxed_in": "r²SCAN", "starting_structure": "a calculated one from the Materials Project", "slab": {"atoms": 60, "thickness_A": 18.3, "surface_cell": {"a": 7.12, "b": 8.21, "gamma": 73.2}}}, "ground_state": {"method": "r²SCAN", "program": "dft", "energy_above_hull_meV_per_atom": 0, "magnetic_order": "antiferromagnetic"}, "notes_on_the_results": {"notes": ["The ionisation energy lies outside the usual range, so it may be wrong.", "The remaining notes are on the crystal's structure and ground state.", "Without a U, the gap in r²SCAN of a compound with moments on an open d shell can be several times too narrow."]}, "run_times": {"this_property": ["The learned potential PET-OMat, first guess at the structure, which DFT may not use (12 atoms): 9 s on 4 vCPUs (AMD EPYC).", "The learned potential PET-OMat, screening and relaxations of candidate slabs, 3 runs (at most 96 atoms): from 44 s (1 face) to 3.1 min (12 faces) on 16 vCPUs (AMD EPYC), summing to 4.6 min.", "r²SCAN relaxation in a fixed cell, 8 runs (spin-polarised, cell with vacuum): from 91 s (24 atoms, 9 k-points, 3 steps) to 1.9 h (72 atoms, 24 k-points, 6 steps) on 16 vCPUs, summing to 4.0 h.", "r²SCAN single point, 10 runs: from 11 s (24 atoms, 84 k-points) to 4.7 min (24 atoms, 576 k-points, spin-polarised) on 16 vCPUs, summing to 13 min.", "r²SCAN single point, 3 runs (spin-polarised): from 37 s (12 atoms, 4×4×4 k-mesh) to 67 s (24 atoms, 9 k-points, cell with vacuum) on 4 vCPUs (AMD EPYC), summing to 2.4 min.", "r²SCAN single point (72 atoms, 48 k-points, spin-polarised, cell with vacuum): 25 min on 32 vCPUs (AMD EPYC).", "r²SCAN single point with band energies, 2 runs (spin-polarised, cell with vacuum): 2.8 min (36 atoms, 16 k-points, bands at 38 k-points) and 7.3 min (60 atoms, 9 k-points, bands at 20 k-points) on 16 vCPUs (Intel Xeon).", "r²SCAN single point with band energies (12 atoms, 36 k-points, bands at 1 k-point, spin-polarised): 35 s on 4 vCPUs (AMD EPYC).", "r²SCAN single point with band energies (72 atoms, 48 k-points, bands at 17 k-points, spin-polarised, cell with vacuum): 30 min on 32 vCPUs (AMD EPYC).", "HSE06 single point with band energies (12 atoms, 36 k-points, bands at 6 k-points, spin-polarised): 3.6 min on 16 vCPUs (AMD EPYC).", "HSE06 single point, 3 runs (cell with vacuum): from 15 min (24 atoms, 9 k-points, spin-polarised) to 23 min (48 atoms, 6 k-points) on 16 vCPUs, summing to 54 min.", "Together these used 115 vCPU-hours.", "These runs were for 3 cuts of its faces together."]}}